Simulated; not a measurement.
{"formula": "Mg8Ag2In", "space_group": "Imm2", "property": "optical response and colour of a metal", "method": {"name": "r²SCAN", "program": "dft", "known_error": "In our tests on 21 metals, its reflectance near 633 nm missed the measured one by 4 percentage points in the median, but by 19 to 28 in copper, TiN and AuAl₂, and in an earlier test by 38 in VN."}, "notes": ["The spectrum is that of independent particles, without local fields or spin–orbit coupling. The free electrons' damping isn't calculated, but taken as 0.1 eV. The transitions between bands are smeared by 0.1 eV, and their lifetimes, which would smooth peaks and dips, are left out.", "A reflectance is a flat surface's at normal incidence, and the colour is that of its mirror reflection in daylight. They and ε are means over polarisations. The film is free-standing and has that mean ε, and the sunlight is AM1.5G. The sphere is far smaller than the wavelength, and a value for a range is a mean over photon energy.", "The lowest plasmon is taken as the first energy at which ε₁ rises through zero with an ε₂ under 2, or under 5 if that zero is sharp. The strongest peak of energy loss can lie far higher. Over 8 eV ε₁ often grazes zero, so the plasmon can be many eV wide, and another zero could have counted. Its energy hasn't been tested against measurement."], "structure": {"cell": {"a": 4.737, "b": 14.146, "c": 6.926}, "sites": [["Mg", "2a", 0, 0, 0], ["Mg", "2b", 0, 0.5, 0.2105], ["Mg", "4d", 0, 0.1647, 0.6858], ["Mg", "4d", 0, 0.2034, 0.1419], ["Mg", "4d", 0, 0.3794, 0.8444], ["Ag", "4d", 0, 0.3404, 0.4419], ["In", "2a", 0, 0, 0.421]], "relaxed_in": "r²SCAN", "starting_structure": "a calculated one from the Alexandria database"}, "values": {"unscreened_plasma_energy_of_free_electrons_eV": 5.52, "least_unscreened_plasma_energy_over_polarisations_eV": 5.05, "polarisation_of_plasmon_and_onset": "along a", "lowest_plasmon_eV": 10.7, "interband_onset_eV": null, "reflectance_percent": {"450 nm": 81, "550 nm": 81, "633 nm": 81, "650 nm": 81}, "permittivity_at_633_nm": {"ε1": -28, "ε2": 21}, "interband_ε2": {"0.5 eV": 128, "0.75 eV": 55, "1 eV": 44, "1.25 eV": 55, "1.5 eV": 45, "2 eV": 19, "3 eV": 5.9, "5 eV": 1.2}, "plasmonic_quality_−ε1/ε2_at_633_nm": 1.3, "colour_CIELAB": {"L*": 92, "a*": 0, "b*": 0, "C*": 0}, "sunlight_absorbed_by_an_opaque_piece_percent": 21, "daylight_through_a_10_nm_film_percent": 18, "width_of_hyperbolic_range_eV": 0.0, "absorption_of_a_small_sphere_in_water_um2_per_um3": {"400 to 700 nm": 8.4, "700 to 1350 nm": 2.5}, "mean_interband_ε2_from_800_to_2500_nm": 59}, "ground_state": {"method": "r²SCAN", "program": "dft", "energy_above_hull_meV_per_atom": 34, "magnetic_order": "none"}, "notes_on_the_results": {"notes": ["The free electrons' plasma energy is 5.52 eV (6.1 along a, 5.3 along b and 5.1 along c). The plasmon is given for light polarised along a, where the crystal conducts best. With the transitions between bands, the lowest plasmon lies at 10.70 eV, where that polarisation's ε₁ rises through zero and ε₂, with the free electrons' part, is 0.44.", "For light polarised along a, the ε₂ of the transitions between bands is already over 1 at 0.3 eV, the lowest energy that is looked at, so no onset is given. A clear window, in which it stays under 1 just above the plasmon, is looked for only where the plasmon lies under 5 eV.", "The absorption of a small sphere of it in water has no strong, clear peak between 0.5 and 5 eV, but rises to 395 μm² per μm³ by 5 eV. The sphere's plasmon needs ε₁ near −3.5 and a small ε₂.", "The remaining notes are on the crystal's structure and ground state.", "The crystal's relaxation began in space group C2 with 11 atoms in the primitive cell, and ended within 0.03 Å of the higher symmetry of space group Imm2."]}, "run_times": {"this_property": ["r²SCAN single point with independent-particle optics (11 atoms, 243 k-points, 135 bands, k·p interpolation between the k-points): 40 s on 16 vCPUs (AMD EPYC)."]}}